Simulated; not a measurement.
{"formula": "Nb2CP", "space_group": "P6_3/mmc", "property": "pair of antisites", "of": {"defect": "C and P on each other's sites", "charge": 0}, "method": {"name": "r²SCAN supercell, relaxed in a fixed cell", "program": "dft", "known_error": "It wasn't checked against measurement; in our tests larger cells changed it by up to 0.52 eV, and may change it by more where the two atoms aren't neighbours or leave their sites."}, "notes": ["Two nearby atoms of unlike elements, from among C and P, were exchanged in a supercell of 72 atoms that repeats every 9.9 Å, and all atoms were relaxed in the fixed cell."], "caution": "Some of these results are doubtful; see the notes after them.", "structure": {"cell": {"a": 3.305, "c": 11.549}, "sites": [["Nb", "4f", "1/3", "2/3", 0.5996], ["C", "2a", 0, 0, 0], ["P", "2c", "1/3", "2/3", 0.25]], "relaxed_in": "r²SCAN", "starting_structure": "a calculated one from the Materials Project"}, "values": {"energy_to_exchange_two_nearby_atoms_eV": 3.17}, "ground_state": {"method": "r²SCAN", "program": "dft", "energy_above_hull_meV_per_atom": 11, "magnetic_order": "none"}, "notes_on_the_results": {"notes": ["The pair is C–P (3.46 Å), whose exchange takes 3.17 eV.", "The mean distance to the atoms that were nearest to each site goes from 2.23 to 2.39 Å with P on C's site (6 Nb) and from 2.58 to 2.46 Å with C on P's site (6 Nb).", "A learned potential (PET-OMat) gave DFT its first guess, and found no other low minimum by pushing the atoms around this pair, leaving aside any in which it goes back. The relaxation kept any symmetry that the pair has, which may be all that stops its atoms from going back."]}, "run_times": {"this_property": ["The learned potential PET-OMat, relaxations of a supercell with an antisite pair (72 atoms, 1 defect position): 41 s on 16 vCPUs (AMD EPYC).", "r²SCAN relaxation in a fixed cell, 2 runs (72 atoms, 3×3×3 k-mesh, 4 steps): 44 to 69 s each on 16 vCPUs (AMD EPYC).", "r²SCAN single point, 3 runs (72 atoms): from 79 s (3×3×3 k-mesh, spin-polarised) to 2.2 min (180 k-points) on 16 vCPUs (AMD EPYC), summing to 4.8 min.", "r²SCAN single point, 2 runs (8 atoms): 7 s (243 k-points) and 15 s (1,620 k-points) on 4 vCPUs (AMD EPYC).", "Together these used 2.0 vCPU-hours.", "Its runs, timed or not, include those on the perfect crystal."]}}